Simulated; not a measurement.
{"formula": "Y5Co2Ir", "space_group": "I4/mcm", "property": "Mössbauer parameters", "of": {"nucleus": "193Ir"}, "method": {"name": "r²SCAN", "program": "dft", "known_error": "These runs use the DFT code's usual PAW data, as the ground state did."}, "notes": ["The hyperfine field rests on the calculated magnetic order, leaves out its orbital and dipolar parts, which can be as large, and isn't given as a value. It has hardly been tested at this nucleus, and may be several times off.", "Spin–orbit coupling is left out, which can move the gradients at and beside Ir. In our tests it moved some heavy elements' by next to nothing, and Bi's in Bi₂Se₃ by over half.", "The gradients are those of the magnetic state, whose order, uneven filling of the orbitals or slight distortion can give a site a gradient or an asymmetry that the structure's symmetry forbids.", "The remaining notes are on the crystal's structure and ground state.", "r²SCAN puts the magnetic metals Cr, Fe and Co too low in energy beside many of their compounds, so one that has been made can seem unstable, most of all where that element is among its competing phases.", "r²SCAN can give a metal moments that are too large, or that the real one lacks, and can choose the wrong order."], "caution": "The crystal's structure or ground state is in some doubt; see the notes after the results.", "values": {"sites": {"Ir": {"isomer_shift_mm_per_s": 2.05, "quadrupole_splitting_mm_per_s": -3.0, "Vzz_1e21_V_per_m2": -19.2, "asymmetry": 0.28, "Vzz_axis": "along c", "contact_hyperfine_field_T": null}}}, "structure": {"cell": {"a": 7.059, "c": 14.693}, "sites": [["Y", "4c", 0, 0, 0], ["Y", "16l", 0.1785, 0.6785, 0.1446], ["Co", "8h", 0.3919, 0.8919, 0], ["Ir", "4a", 0, 0, 0.25]], "relaxed_in": "r²SCAN", "starting_structure": "a calculated one from the Alexandria database"}, "ground_state": {"method": "r²SCAN", "program": "dft", "energy_above_hull_meV_per_atom": 49, "magnetic_order": "antiferromagnetic", "kind_of_order_is_decided_in_this_method": false}, "notes_on_the_results": {"notes": ["The parameters are for atoms at rest. Velocities are for the γ ray of 73 keV. The splitting has the sign of eQVzz, for the ground level's tabulated quadrupole moment Q of +751 mb (Stone, IAEA, INDC(NDS)-0833, 2021).", "At Ir the calculation gives a contact hyperfine field of zero.", "By Löwdin's projections in the DFT code, Ir's d orbitals hold 8.17 electrons, and dxy + dx²−y² − (dxz + dyz)/2 − dz² is +0.01, with z along the axis of Vzz. These counts move charge from anions to cations, so they compare only between sites with like neighbours, and to about 0.03 electron. A positive imbalance makes Vzz more positive, but uneven p orbitals, which aren't counted, often outweigh it.", "The isomer shift is against Ir metal, from the density at the nucleus by a straight line that is fitted to the measured shifts of 7 sites. So few sites make the known error itself unsure, and five of them are complex ions, which we calculated in salts of our own choice.", "The remaining notes are on the crystal's structure and ground state.", "In its magnetic order, a distortion strains the crystal by up to 0.6%, which is averaged out in the structure that is given."]}, "run_times": {"this_property": ["r²SCAN single point with electric field gradients (32 atoms, 144 k-points, spin-polarised): 4.5 min on 16 vCPUs (Intel Xeon).", "r²SCAN single point with electric field gradients on a coarser k-mesh as a check (32 atoms, 72 k-points, spin-polarised): 3.5 min on 16 vCPUs (Intel Xeon).", "r²SCAN single point (32 atoms, 128 k-points, spin-polarised): 5.4 min on 16 vCPUs (AMD EPYC).", "Together these used 3.6 vCPU-hours."]}}